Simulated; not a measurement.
{"step": "SiHF3* → SiHF2* + F*", "face": "C49-TiSi₂(021)", "about": "Part of a network of reactions for the thermal atomic layer deposition of TiSi2 on itself. The slab was cut from the crystal at rev-vdW-DF2's lattice (a = 3.537, b = 13.585, c = 3.572 Å), and is 8.6 Å thick, with its lowest 56% of atoms held and Si outermost. In rev-vdW-DF2 it had the lowest surface energy, by only 0.1%, of 34 endings of 9 low-index faces that aren't polar, each in its smallest cell, at chemical potentials midway between those of the film's equilibria with its two neighbouring solids. In rev-vdW-DF2's tests of this slab with Cl, CO and an adatom, a finer k-mesh than the energies' moved an energy of adsorption by up to 0.010 eV (0.7%), a wider cell (where the site was the same) by 0.01 eV (0.8%), and more held layers by 0.04 eV (3.3%), where the percentages are of those energies' mean size. By rev-vdW-DF2's static energies this ending would take up more Si even at the film's Si-poor limit, so a lone fragment here binds to a face that would probably be partly covered. The solid TiSi2 of a cycle's reactions is the usual form, against which this one's static energy is -0.015 eV an atom in rev-vdW-DF2. The film is taken to be this form of the crystal, though it may grow in another, or be amorphous.", "method": "Plane-wave PAW DFT in our DFT code. rev-vdW-DF2 made the structures and vibrations, from starts that learned potentials proposed, and r²SCAN+rVV10, optB88-vdW and RPBE are single points on those structures. optB88-vdW is close kin to rev-vdW-DF2, so their agreement shows little, and RPBE has no dispersion, so it binds large fragments too weakly. A star marks what is adsorbed. Each fragment is alone in its cell on a clean face, where a film that grows is crowded and rough. Energies are electronic, with no zero-point energy unless they say so. The slab is Ti30Si60, with its lowest 50 atoms held, in a cell of 1.36 nm² by 27.5 Å, with a dipole correction. Its k-mesh is 2×2 shifted for structures and 3×3 for energies, which are extrapolated from a Gaussian smearing of 0.2 eV. Each energy had a search for lower electronic states. rev-vdW-DF2's also tested for a magnet, and the other methods have spin only where it found one. Wavenumbers are with the slab held still, so by the reduced mass the stretch of a bond to one of its atoms is too low, by up to about half where that atom is much the lighter. Reactants and products are each at their lowest found, and apart, from runs that aren't among those timed here. For a metal complex that any cycle doses, a whole silane, H2, O2, O3 and N2O, that is only among the forms in which it lands from the gas. Free molecules and solids were relaxed in rev-vdW-DF2 too, in cells and meshes of their own, and each method has one cutoff for them and the slab. Atoms count as bonded within 1.22 times the sum of their covalent radii plus 0.1 Å, and hollows of different stacking aren't told apart.", "search": "The learned potential PET-MAD began 36 scans and 80 guesses with the bonds half made, and refined the lowest, which it also tried at 24 other places. Another learned potential climbed from 32 copies of the lowest tops. DFT tried 3 of the lowest paths, and a lower one may exist. Moves between sites and conformers are taken to be faster than the step. One calculator jumped between all these structures, which is the likely cause of any warning on its trajectory's energy.", "known_errors": ["Against 15 barriers of small molecules on Ru, Rh, Ir and NiAl, derived from measurements (three are those of functionals that match molecular beams, one of them RPBE), the mean absolute error was 0.41 eV (46% of the mean size) in rev-vdW-DF2, 0.50 (55%) in r²SCAN+rVV10, 0.35 (39%) in optB88-vdW and 0.16 (18%) in RPBE. On average rev-vdW-DF2 put the 7 from the gas 0.56 eV (77%) too low, the 5 splittings on the surface 0.29 eV (31%) too low and the 3 recombinations 0.28 eV (22%) too high. In rev-vdW-DF2, 29 differences between them of over 0.2 eV (0.87 on average) were 58% off, and 86% had the right sign. So rev-vdW-DF2 missed our pass mark (0.2 eV and 25%, with differences under 50% off and 85% right in sign). RPBE met it. Trends between faces are barely tested. No measured case had a halogen, a precursor or a large ligand, or was on Mo or a silicide.", "A random 162 steps were searched again on PET-MAD alone, about three times as hard and from another seed. In rev-vdW-DF2 its top was over 0.1 eV lower (about 14% of a typical barrier) in 24, and that much higher in 11. Only 10 of the lower ones were converged saddles that lead to the products, and those were at most 0.5 eV lower.", "As a test of the program alone, VASP made r²SCAN+rVV10 single points on the same structures for 1099 steps of smaller fragments without spin. Its barriers differed from our DFT code's by a mean 0.004 eV (0.6% of their mean size), and by at most 0.03."], "outcome": "The top is a saddle that was converged on DFT's forces, with a negative curvature along its mode. DFT relaxations from its two sides gave the structures before and after it. Those could stop at 0.05 eV/Å, so either may be a shelf and no true minimum.", "top_above_the_reactants_eV": {"rev-vdW-DF2": 0.55, "r²SCAN+rVV10": 0.55, "optB88-vdW": 0.56, "RPBE": 0.88, "range": "0.33 eV, 52% of their mean size (0.01 eV without RPBE)"}, "top_above_the_free_molecule_eV": {"rev-vdW-DF2": 0.34, "r²SCAN+rVV10": 0.32, "optB88-vdW": 0.29, "RPBE": 0.93, "range": "0.64 eV, 136% of their mean size (0.05 eV without RPBE)", "signs": "agree"}, "reaction_energy_eV": {"rev-vdW-DF2": -0.4, "r²SCAN+rVV10": -0.5, "optB88-vdW": -0.32, "RPBE": 0.05, "range": "0.55 eV, 173% of their mean size (0.18 eV without RPBE)", "signs": "differ, but only by RPBE's"}, "rates": {"about": "By transition-state theory, at kT/h over the highest in free energy of the top and the two sides, with no tunnelling, diffusion or count of equivalent paths. Where two fragments meet, a constant is per site, and is to be multiplied by both coverages. The adsorbate's atoms vibrate harmonically on a rigid slab, with imaginary modes and those under 50 cm⁻¹ raised to that, which understates the entropy of what is loosely bound.", "°C": [200, 300, 400], "forward": {"rev-vdW-DF2_zero_point_change_to_the_top_eV": -0.04, "rev-vdW-DF2_prefactor_over_the_top_at_300_°C_per_s": "1.8e+11", "log10_rate_constant_per_s": {"rev-vdW-DF2": [5.8, 6.7, 7.4], "r²SCAN+rVV10": [5.8, 6.8, 7.4], "optB88-vdW": [5.7, 6.7, 7.4], "RPBE": [2.3, 3.9, 5.0], "range": [3.5, 2.9, 2.4], "range_without_RPBE": [0.1, 0.1, 0.0]}}, "backward": {"rev-vdW-DF2_zero_point_change_to_the_top_eV": -0.01, "rev-vdW-DF2_prefactor_over_the_top_at_300_°C_per_s": "7.1e+12", "log10_rate_constant_per_s": {"rev-vdW-DF2": [2.8, 4.6, 5.8], "r²SCAN+rVV10": [1.8, 3.7, 5.1], "optB88-vdW": [3.6, 5.2, 6.4], "RPBE": [4.1, 5.7, 6.7], "range": [2.3, 2.0, 1.6], "range_without_RPBE": [1.8, 1.5, 1.3]}}, "from_the_gas": {"about": "Of an ideal gas that is trapped at every collision, and then either leaves or takes this step, on 15 sites a nm².", "collisions_per_site_and_s_at_10_Pa": [8700.0, 7900.0, 7300.0], "log10_chance_per_collision": {"rev-vdW-DF2": [-7.6, -6.8, -6.3], "r²SCAN+rVV10": [-7.4, -6.7, -6.1], "optB88-vdW": [-7.0, -6.4, -5.9], "RPBE": [-13.9, -12.0, -10.7], "range": [6.9, 5.6, 4.8], "range_without_RPBE": [0.6, 0.4, 0.4]}}}, "in_rev-vdW-DF2": {"apart": {"SiHF3*": "no bond to the slab", "F*": "F to 1 Si and 1 Ti", "SiHF2*": "Si to 1 Si and 1 Ti; H to 1 Ti"}, "along_the_path": {"before": {"eV_against_the_top_on_the_structures_mesh": -0.53, "parting_Si2–F5_Å": 1.59, "bonded": "no bond to the slab"}, "top": {"eV_against_the_top_on_the_structures_mesh": 0.0, "parting_Si2–F5_Å": 1.74, "bonded": "Si to 1 Si; F to 1 Ti"}, "after": {"eV_against_the_top_on_the_structures_mesh": -0.25, "parting_Si2–F5_Å": 2.62, "bonded": "Si to 1 Si; F to 1 Ti"}}, "at_the_top": {"bonds_to_the_slab_Å": {"Si2–Si(s)": [2.6], "F5–Ti(s)": [2.18]}, "own_bonds_Å": {"F1–Si2": 1.61, "Si2–H3": 1.5, "Si2–F4": 1.6, "Si2–F5": 1.74}, "bader_charge_e": -0.35, "bader_charges_e": {"F1": -0.84, "Si2": 2.83, "H3": -0.61, "F4": -0.86, "F5": -0.87}, "work_function_eV": {"clean": 4.95, "with_it": 5.51}, "d_band_centre_of_the_bonded_atoms_when_clean_eV": 1.01, "largest_move_of_a_slab_atom_Å": 0.22, "wavenumbers_cm-1": "92i 28 62 76 98 186 267 311 411 489 705 765 877 910 2020", "structure_Å": "F1 0.00 0.00 3.29; Si2 -1.12 0.02 2.12; H3 -1.62 -1.38 2.38; F4 -2.30 1.01 2.56; F5 -0.15 1.17 1.24; Si(s) -1.72 -0.56 -0.33; Ti(s) 0.11 1.53 -0.89"}}, "notes": ["SiHF3* is taken as it lands from the gas, with no full bond from its Si to the slab. A form with one may be much lower, and may be the one in which it lands on another face."], "run_times": ["a search for a fragment's poses with the learned potential PET-MAD (95 atoms): 555 s on 16 vCPUs (AMD EPYC).", "a search for a step's saddles with the learned potential PET-MAD (95 atoms): 4,266 s on 16 vCPUs (Intel Xeon).", "rev-vdW-DF2 search for a saddle and its ends in our DFT code, with the learned potential PET-MAD choosing the steps, 2 runs (95 atoms): 821 to 2,440 s each on 16 vCPUs (Intel Xeon).", "rev-vdW-DF2 relaxation of a slab in our DFT code (90 atoms): 52 s on 16 vCPUs (Intel Xeon).", "rev-vdW-DF2 single point on a slab in our DFT code, with a search for lower electronic states, 3 runs (90 to 95 atoms): 22 to 345 s each on 16 vCPUs (AMD EPYC).", "r²SCAN+rVV10 single point on a slab in our DFT code, with a search for lower electronic states, 2 runs (90 to 95 atoms): 124 to 419 s each on 16 vCPUs (AMD EPYC, Intel Xeon).", "optB88-vdW single point on a slab in our DFT code, with a search for lower electronic states, 2 runs (90 to 95 atoms): 68 to 144 s each on 16 vCPUs (Intel Xeon).", "RPBE single point on a slab in our DFT code, with a search for lower electronic states, 2 runs (90 to 95 atoms): 38 to 68 s each on 16 vCPUs (AMD EPYC, Intel Xeon).", "searches for saddles and their ends with a learned potential, and not DFT (95 atoms): 22 s on one shared H100.", "rev-vdW-DF2 force constants of an adsorbate by finite differences in our DFT code (95 atoms): 1,315 s on 16 vCPUs (Intel Xeon)."]}